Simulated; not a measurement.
{"formula": "C4H2ClF6N3O", "space_group": "P-1", "property": "orbital make-up of the electronic states", "method": {"name": "r²SCAN+rVV10, with Löwdin's projections of the states", "program": "our DFT code", "known_error": "In our tests on 61 crystals, our DFT code and VASP agreed within 0.05 eV on a centre and 1 point on a share nine times in ten, but another choice of orbitals often changes a share by 10 to 60% of itself, and typically moves a centre by 0.1 eV, or by 0.3 for an early metal's d and 0.7 for a metal's p."}, "notes": ["Our DFT code projects the states on free atoms' orbitals, made orthogonal by Löwdin's method, and our own script averages over energy, so counts and shares are approximate.", "A shell's centre is the mean energy of the middle 80% of its filled states, over all its element's atoms, and its marks are the means around their 10% and 90% points. Its count includes its share of the bonds, so a formally empty shell has one too.", "Energies are from the valence-band top, and states are counted down to −12 eV. A shell may have gaps between its marks, so its centre is a mean and needn't be a level. Weight in a distant band can pull a mark far out, and the centre too.", "The shares of the highest filled and the lowest empty state are means over any states that are degenerate with them. Those within 0.3 eV can differ, since a flatter band nearby can outweigh that state.", "The rest of the states lies in shells that aren't named, such as most elements' outer s, or in no orbital, as between the atoms.", "The remaining notes are on the crystal's structure and ground state.", "In a crystal of molecules, the gap in r²SCAN+rVV10 was typically 35 to 45% narrower than by G₀W₀ in our tests."], "caution": "Some of these results are doubtful; see the notes after them.", "structure": {"cell": {"a": 4.798, "b": 6.788, "c": 12.941, "alpha": 76.82, "beta": 78.3, "gamma": 83.53}, "sites": [["C", "2i", 0.1541, 0.1558, 0.0777], ["C", "2i", 0.2939, 0.202, 0.163], ["C", "2i", 0.3253, 0.0582, 0.6378], ["C", "2i", 0.3536, 0.2761, 0.6415], ["H", "2i", 0.0377, 0.8241, 0.5264], ["H", "2i", 0.4316, 0.7595, 0.7001], ["O", "2i", 0.1572, 0.8216, 0.5806], ["N", "2i", 0.1726, 0.0274, 0.573], ["N", "2i", 0.4042, 0.0553, 0.2254], ["N", "2i", 0.4552, 0.9049, 0.7036], ["Cl", "2i", 0.3099, 0.4547, 0.1606], ["F", "2i", 0.0906, 0.7291, 0.9304], ["F", "2i", 0.0957, 0.9617, 0.1005], ["F", "2i", 0.2275, 0.4015, 0.5664], ["F", "2i", 0.2301, 0.316, 0.7378], ["F", "2i", 0.3239, 0.195, 0.9804], ["F", "2i", 0.3729, 0.6803, 0.376]], "relaxed_in": "r²SCAN+rVV10", "starting_structure": "a measured one from the Crystallography Open Database"}, "values": {"filled_shells": {"C 2p": {"electrons_per_atom": 1.7, "centre_eV": -7.06, "lower_mark_eV": -10.2, "upper_mark_eV": -1.8}, "H 1s": {"electrons_per_atom": 0.4, "centre_eV": -7.8, "lower_mark_eV": -11.0, "upper_mark_eV": -2.5}, "O 2p": {"electrons_per_atom": 4.5, "centre_eV": -4.67, "lower_mark_eV": -8.2, "upper_mark_eV": -0.8}, "N 2p": {"electrons_per_atom": 3.3, "centre_eV": -5.23, "lower_mark_eV": -10.3, "upper_mark_eV": -0.8}, "Cl 3p": {"electrons_per_atom": 5.0, "centre_eV": -3.43, "lower_mark_eV": -7.3, "upper_mark_eV": -1.8}, "F 2p": {"electrons_per_atom": 5.2, "centre_eV": -5.99, "lower_mark_eV": -9.7, "upper_mark_eV": -4.2}}, "shares_within_0.3_eV_of_the_valence_band_top_percent": {"N 2p": 49, "O 2p": 21, "C 2p": 19, "Cl 3p": 7, "F 2p": 2, "the rest": 2}, "shares_within_0.3_eV_of_the_conduction_band_bottom_percent": {"C 2p": 44, "N 2p": 41, "Cl 3p": 4, "F 2p": 4, "O 2p": 3, "the rest": 4}, "shares_of_the_highest_filled_state_percent": {"N 2p": 49, "O 2p": 23, "C 2p": 18, "Cl 3p": 6, "F 2p": 2, "the rest": 2}, "shares_of_the_lowest_empty_state_percent": {"C 2p": 44, "N 2p": 40, "Cl 3p": 5, "F 2p": 4, "O 2p": 2, "the rest": 5}}, "ground_state": {"method": "r²SCAN+rVV10", "program": "our DFT code", "energy_above_hull_meV_per_atom": 298, "magnetic_order": "none"}, "notes_on_the_results": {"notes": ["What a shell has below the lowest energy that is counted, as in the 2s bands of N, O and F, is left out, so its count can be short. That limit may run through a band here, so the marks and centres of C 2p, H 1s and N 2p may depend on it.", "The remaining notes are on the crystal's structure and ground state.", "The crystal's relaxation moved far from the starting structure.", "Its volume ends 11% smaller and its cell's a ends 7% shorter than in the measured structure from which it began. The calculation leaves out thermal and zero-point expansion."]}, "run_times": {"this_property": ["Our DFT code, r²SCAN+rVV10 single point with density of states (34 atoms, 72 k-points, 540-point k-mesh for the density of states): 95 s on 16 vCPUs (AMD EPYC)."]}}